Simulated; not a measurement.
{"formula": "HfI4", "space_group": "C2/c", "property": "point defect", "of": {"defect": "Zr on Hf's site"}, "method": {"name": "r²SCAN+rVV10 supercell at one k-point, searched from several starting structures in PBEsol, corrected for its size, and set against HSE06's band edges", "program": "VASP 6.6.1, with our DFT code for the band edges and the permittivity, and pydefect 0.10.1 for the correction"}, "notes": ["Charges from +2 to −2 were calculated, in a supercell of 60 atoms whose images lie 11.8 Å apart. There, at one mean-value k-point, away from Γ, VASP relaxed 15 defect structures with PBEsol, and then, with r²SCAN+rVV10, the best at each charge that the defect held. A relaxation stops, often at its first step in the second functional, once it is predicted to gain under 4 meV more in the first or 8 meV in the second, and that gain is counted. One that runs out of steps may have up to 50 meV left. The size correction (after Kumagai and Oba) uses a static permittivity of 5.5 to 9.0 by axis.", "Where Zr has a partly filled d or f shell, its levels are less sure, since r²SCAN misplaces such a shell.", "The remaining notes are on the crystal's structure and ground state.", "The gap of a halide in r²SCAN+rVV10 is typically 25 to 35% too narrow, by our tests.", "With spin–orbit coupling a gap in r²SCAN+rVV10 is usually too narrow, so it needn't be nearer the real one than the gap without."], "caution": "Some of these results are doubtful; see the notes after them.", "values": {"host_band_gap_eV": 2.86, "stable_charges": [0, -1], "transition_levels": [{"charges": "0/-1", "above_valence_band_eV": 2.64, "below_conduction_band_eV": 0.22}], "formation_energy_with_fermi_level_at_valence_band_top_eV": {"0": 0.21, "-1": 2.86, "-2": 6.49}, "formation_energy_with_fermi_level_in_mid_gap_eV": 0.21, "growth_for_these_energies": {"favours_the_defect": "most", "chemical_potentials_from_elements_at_0_K_eV": {"Zr": -1.27, "Hf": -0.88}, "in_equilibrium_with": ["I₂ gas at 1000 K and 1 bar", "solid ZrI₃ from the Materials Project"]}, "unpaired_electrons": {"0": 0, "-1": 1}, "capture_of_a_carrier": {"charge_before": -1, "captures": "hole", "zero_phonon_line_eV": 2.64, "relaxation_energy_eV": 0.37, "mean_phonon_energy_meV": 16, "huang_rhys_factor": 22.9, "classical_barrier_to_nonradiative_capture_eV": 3.47, "emission_peak_if_radiative_eV": 2.27, "emission_width_at_300_K_eV": 0.33}}, "structure": {"cell": {"a": 11.801, "b": 11.813, "c": 12.918, "beta": 116.36}, "sites": [["Hf", "8f", 0.0772, 0.1385, 0.1248], ["I", "8f", 0.0535, 0.3658, 0.115], ["I", "8f", 0.0633, 0.1161, 0.6201], ["I", "8f", 0.1742, 0.1172, 0.37], ["I", "8f", 0.1898, 0.3759, 0.8645]], "relaxed_in": "r²SCAN+rVV10", "starting_structure": "a measured one from the Crystallography Open Database"}, "ground_state": {"method": "r²SCAN+rVV10", "program": "our DFT code", "energy_above_hull_meV_per_atom": 0, "magnetic_order": "none"}, "notes_on_the_results": {"notes": ["Aligned by the mean electrostatic potential, HSE06's valence-band top lies 0.31 eV below r²SCAN+rVV10's, and its conduction-band bottom 0.24 eV above r²SCAN+rVV10's, whose gap is 2.31 eV with the supercell's settings. These values leave out spin–orbit coupling, which narrows the ground state's gap by 0.28 eV. Unless it is said below, a deep level stays put while those edges move, so its depth changes by that edge's shift.", "At a charge of 0, it has 6 I at 2.72 to 3.05 Å, where Hf had 6 I at 2.70 to 3.01 Å. At a charge of −1, with one unpaired electron and 63% of the atoms' spin on one Zr, it has 6 I at 2.75 to 3.09 Å, where Hf had 6 I at 2.70 to 3.01 Å. At a charge of +1 the defect has the localised hole. It is shared by two I, which close from 4.14 to 3.38 Å and hold 45% of its orbital each.", "At a charge of −1 the defect can capture a hole from the valence-band top, which frees 2.64 eV. The atoms then move, by 4.9 amu^½ Å in mass-weighted distance, and give 0.37 eV to phonons, so the emission peaks at 2.27 eV. Of that relaxation, 0.09 eV is the correction for the cell's size, mostly for the ions' polarisation beyond it. The motion and its forces are only those within the cell. By the forces that set off that motion, the phonons' mean energy is 16 meV, and so the Huang–Rhys factor is 23. That makes the band 0.18 eV wide at half its height in the cold, and 0.33 eV at 300 K. The two states' parabolas cross 3.5 eV up, which is the classical barrier to capture without light. Any error in HSE06's gap passes into these energies. Stiff modes rule the phonons' mean energy, so the Huang–Rhys factor is a lower bound. The hole is taken from its band's edge, though by this method it first traps itself in this crystal, by 0.23 eV, which would lower the zero-phonon line by as much. In our tests in GaN, this method's emission peaks were 0.15 to 0.9 eV too low.", "A hole traps itself beside it by 0.17 eV, and in the perfect crystal by 0.23 eV, so the defect hardly binds it, and the energy and levels at a charge of +1 aren't counted.", "These numbers aren't settled, and are only for information. With the Fermi level at the valence-band top, the formation energy came out at 0.04 eV at a charge of +1. A localised carrier's energy is from an orbital of the distorted cell without it, and moves with its band edge from r²SCAN to HSE06. Counted from the valence-band top, the runs put the level (+1/0) at 0.17 eV.", "I₂ is taken as no richer than at 1000 K and 1 bar, and all else is at 0 K. With the Fermi level less than 0.01 eV below the conduction-band bottom its energy is below zero, so it would form until it had pushed the Fermi level back.", "At a charge of −2, where it isn't stable, the last carriers may be the band's own, which only so small a cell holds near the defect. The level (0/−1) lies inside r²SCAN's own conduction band, and would leave the gap if it moved with that edge to HSE06's. An electron that might trap itself beside it wasn't sought. Only the nearest neighbours are listed, so longer bonds may be left out. HSE06 often makes so wide a gap too narrow, by a few tenths of an eV or, in the widest, by over 2 eV, so levels may lie further from one edge or both than is given, and one just inside the true gap may be missed. The edges' error also passes into the formation energies of charged states, and of those with a shallow or localised carrier.", "The remaining notes are on the crystal's structure and ground state.", "The ground state's band edges weren't searched for again with spin–orbit coupling, so its gap with that may be too wide."], "on_the_method": {"known_error": "This sort of defect wasn't checked systematically, but donors' levels deeper than 0.1 eV were 0.4 eV from measured ones on average, and anion vacancies' 0.6 eV; formation energies were 0.5 eV off for Schottky and Frenkel pairs, nearly all in halides, and a like calculation of neutral oxygen vacancies was 0.8 eV off."}}, "run_times": {"this_property": ["Our DFT code, r²SCAN single point (20 atoms, 12 k-points): 16 s on 4 vCPUs (AMD EPYC).", "Our DFT code, r²SCAN single point (20 atoms, 75 k-points): 20 s on 16 vCPUs (AMD EPYC).", "Our DFT code, r²SCAN single point with band energies, 2 runs (20 atoms): 16 s (30 k-points, bands at 4 k-points) and 37 s (12 k-points, bands at 42 k-points) on 16 vCPUs.", "Our DFT code, r²SCAN single point with band energies (20 atoms, 12 k-points, bands at 5 k-points): 25 s on 4 vCPUs (AMD EPYC).", "Our DFT code, HSE06 single point with band energies (20 atoms, 12 k-points, bands at 1 k-point): 6.4 min on 32 vCPUs (Intel Xeon).", "Our DFT code, r²SCAN DFPT Γ-point phonons, permittivity and Born charges with their ground state (20 atoms, 24 k-points, further k-points of its own for the field's response): 4.4 min on 16 vCPUs (Intel Xeon).", "pydefect, finite-size charge corrections, 21 runs: 2 to 7 s each on 4 vCPUs (Intel Xeon), summing to 66 s.", "Its runs, timed or not, include those on the perfect crystal, and any on an element, but not those behind its hull of competing phases."]}}